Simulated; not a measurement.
{"formula": "Ni2CuAuN", "space_group": "P4/mmm", "property": "Mössbauer parameters", "of": {"nucleus": "197Au"}, "method": {"name": "r²SCAN", "program": "dft", "known_error": "Those of linear gold(I) were 11 to 38% too small, and those of square-planar gold(III) up to 1.9 mm/s off, most of all where the measured one is near zero."}, "notes": ["Spin–orbit coupling is left out, which can move the gradients at and beside Au. In our tests it moved some heavy elements' by next to nothing, and Bi's in Bi₂Se₃ by over half."], "values": {"sites": {"Au": {"isomer_shift_mm_per_s": null, "quadrupole_splitting_mm_per_s": -0.85, "Vzz_1e21_V_per_m2": -8.06, "asymmetry": 0, "Vzz_axis": "along c"}}}, "structure": {"cell": {"a": 3.774, "c": 3.935}, "sites": [["Ni", "2e", 0, 0.5, 0.5], ["Cu", "1a", 0, 0, 0], ["Au", "1c", 0.5, 0.5, 0], ["N", "1b", 0, 0, 0.5]], "relaxed_in": "r²SCAN", "starting_structure": "a calculated one from the Alexandria database"}, "ground_state": {"method": "r²SCAN", "program": "dft", "energy_above_hull_meV_per_atom": 18, "magnetic_order": "none"}, "notes_on_the_results": {"notes": ["The parameters are for atoms at rest. Velocities are for the γ ray of 77.3 keV. The splitting has the sign of eQVzz, for the ground level's tabulated quadrupole moment Q of +547 mb (Stone, IAEA, INDC(NDS)-0833, 2021).", "At Au the isomer shift comes out as +1.46 mm/s.", "By Löwdin's projections in the DFT code, Au's d orbitals hold 9.79 electrons, and dxy + dx²−y² − (dxz + dyz)/2 − dz² is 0.00, with z along the axis of Vzz. These counts move charge from anions to cations, so they compare only between sites with like neighbours, and to about 0.03 electron. A positive imbalance makes Vzz more positive, but uneven p orbitals, which aren't counted, often outweigh it.", "The isomer shift is against a source in Pt, from the density at the nucleus by a straight line that is fitted to the measured shifts of 12 sites. It misses those by nearly a fifth of their range, so the shift isn't given as a value."]}, "run_times": {"this_property": ["r²SCAN single point with electric field gradients (5 atoms, 6,750 k-points): 68 s on 4 vCPUs (Intel Xeon).", "r²SCAN single point with electric field gradients on a coarser k-mesh as a check (5 atoms, 3,168 k-points): 34 s on 4 vCPUs (Intel Xeon).", "r²SCAN single point (5 atoms, 1,458 k-points): 24 s on 4 vCPUs (Intel Xeon).", "Together these used 8.4 vCPU-minutes."]}}